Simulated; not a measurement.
{"formula": "YMgZn2Ga2", "space_group": "P-3m1", "property": "Bader charges", "method": {"name": "r²SCAN, with Bader's analysis of the density", "program": "our DFT code", "known_error": "In our tests on over 100 crystals, our DFT code's and VASP's mean charges of an element differed by 0.01 e in the median, and by about 0.3 e at most, in perchlorates, where our DFT code's match a calculation with all the electrons."}, "notes": ["A Bader charge is not an oxidation state: in a salt it's usually smaller, and in an alloy it also counts how the atoms share the space.", "Our own script averages the atoms' charges, and gives any maximum of the density on a bond between two like atoms of a non-metal or metalloid to those atoms.", "Electrons between the atoms, as in an electride, count as an atom's unless the density has a maximum there."], "structure": {"cell": {"a": 4.311, "c": 6.855}, "sites": [["Y", "1a", 0, 0, 0], ["Mg", "1b", 0, 0, 0.5], ["Zn", "2d", "1/3", "2/3", 0.2764], ["Ga", "2d", "1/3", "2/3", 0.7423]], "relaxed_in": "r²SCAN", "starting_structure": "a calculated one from the Alexandria database"}, "values": {"mean_charges_e": {"Y": 1.59, "Mg": 1.58, "Zn": -0.63, "Ga": -0.95}, "mean_basin_volumes_Å3": {"Y": 16.2, "Mg": 6.4, "Zn": 20.2, "Ga": 23.7}}, "ground_state": {"method": "r²SCAN", "program": "our DFT code", "energy_above_hull_meV_per_atom": 15, "magnetic_order": "none"}, "run_times": {"this_property": ["Our DFT code, r²SCAN single point with Bader charges (6 atoms, 972 k-points): 19 s on 4 vCPUs (AMD EPYC)."]}}